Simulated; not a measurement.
{"title": "Solution and diffusion of B in amorphous Ti₃₅Si₂₂N₄₃", "host": "amorphous Ti₃₅Si₂₂N₄₃", "guest": "B", "method": "Plane-wave PAW DFT in VASP 6.6.1, as means over periodic cells of 100 to 120 atoms that learned potentials quenched. The learned potential PET-MAD-S 1.6 mapped the guest's sites and hops. r²SCAN chose among them, and relaxed the lowest site and the highest saddle. PBEsol and RPBE are single points on those structures, scaled to their own volumes of the host, and may themselves prefer others. The searches, relaxations and vibrations used 400 eV, the k-point (¼, ¼, ¼), Gaussian smearing of 0.15 eV and, for most elements, cheaper PAW files. The final single points used 500 eV, a shifted 2×2×2 mesh and smearing of 0.1 eV, extrapolated to none, with the files B_GW, N_GW_new, Si, Ti_sv. Atoms were moved without spin. r²SCAN's final run was repeated from starting moments for the glass alone, and for another structure if that or a rough test of its own gained over 0.01 eV. The lower counts, and the other methods have no spin. r²SCAN favours moments, so a few μB in a cell needn't mean that the real glass is magnetic. The potential's own forces on the glass alone were subtracted from it, and we added weak springs against the glass's rearrangements, which it puts too low. Sites and tops were ranked by DFT's single points, less the potential's estimate of their further relaxation, and it also chose the steps of DFT's relaxations. The highest saddle was converged on DFT's forces, has a negative curvature along its mode, and was relaxed to both sides. The energies of the other sites and tops are r²SCAN's single points at structures that the potential relaxed, and so are too high, and can lie over the converged saddle. The chain's neighbours and jumps are all the potential's, and its sample of places is spread evenly over the potential's ranking.", "lab_check": "This sort of case hasn't been checked against measurements. For H in metallic glasses, the same calculation mostly gave barriers that were too high, by 30 to 80%, and too low a D.", "known_errors": "Six cells with H, O or F were repeated in r²SCAN in four ways: on a 3×3×3 mesh, at 600 eV with more exact PAW files, relaxed on the final settings, and in a second program (our DFT code). The activation energy of diffusion moved by at most 0.08 eV or 6%, and the solution energy by at most 0.03 eV or 14% for H, and 0.11 eV or 3% for O and F. The search can err by more. A harder map, from another seed, changed neither energy in three cells with H. In six with O or F it left the solution energy alone, and changed the activation energy by −7 to +3%, or once by −13% through a fall of the glass's own. In three with Cl it moved the solution energy by −0.9 to +0.2 eV (up to 70%), and the activation energy by −8 to +39%. Relaxing four more sites in DFT gave a lower total energy in 2 of 12 cells with O or F, by 8 and 24% of the activation energy, perhaps through falls of the glass's own. No other guest had these tests. They came before a further search, with the guest in each host atom's place, which a cell names if it had it. Between the cells of one glass, the activation energy of diffusion has a standard deviation of about 15%. The solution energy's is 0.06 eV for H in alloys and 0.2 eV in nitrides and carbides (of a typical 0.4 eV), 0.2 to 0.3 eV for N, O and F (about 10%), 0.3 to 0.4 eV for B, C and Cl (35 to 50%), and 0.2, 0.45 and 0.7 eV for He, S and Ar (about 20%). Br's is 0.7 eV, as large as its typical value. A smaller difference between two hosts may be chance.", "the_host": {"cells": "3 periodic cells with no surface, chosen from four or five for a low energy and no strong Bragg peak, though so small a cell can be partly ordered or demixed. Learned potentials quenched them from the melt (NEP89, under 1 GPa, at about 90 K/ps; PET-MAD-S 1.6 at about 200 K/ps), with springs to keep hot anions from pairing. The learned PET-MAD-S 1.6 annealed each briefly and kept whichever of 470 or more local disturbances, swaps of unlike atoms among them, lowered it, and r²SCAN relaxed it to about zero stress, in our DFT code, which also gave its density and modulus. Such a glass can still settle further, and a deposited film can be more porous, less pure or crystalline.", "atoms_in_a_cell": {"N": 50, "Si": 26, "Ti": 40}, "density_g_cm3": 4.0, "rough_bulk_modulus_GPa": 170.0, "N_within_2.2_Å_of_a_Si_by_cell": [2.0, 2.1, 1.8]}, "definitions": "The guest is one added, neutral atom in a cell of fixed size. No atom is taken out, so a slow reaction with the film could end lower. Its solution energy is that of the lowest site found, over the glass and one atom's share of α-rhombohedral B, in the same method. The activation energy of permeation is that of the highest saddle on the lowest chain of hops found that repeats without end, in whichever direction is easiest, from the same zero, and can be negative. That of diffusion is the difference of the two. Both are for a dilute guest that has found the lowest site, with no pores, surfaces or other guests, and none of the three includes vibrations. A chain restores the glass once in each period, so any easier way that leaves it changed, as by trading places with its atoms, is missed. Sites at which the potential shows that the glass has had a fall of its own aren't used. Where DFT still finds that the glass's moves at the site or the saddle lower it without the guest, that energy counts from the lower glass. The guest's own damage can hide such a fall, and none is taken out of the total energies of the chain and the other places. Vibrations are the guest's own, harmonic, with the host held, and at the saddle the two highest count. All three can be real there, since the unstable mode also moves the host. A zero-point term is to be added to its energy. D can be off by several orders of magnitude, and by most when cold. It's the chain's mean squared jump times the quantum harmonic rate from the lowest site over the highest saddle, with no tunnelling, no other sites filled and no other saddles. Its mean over the cells is geometric. A partial volume comes from the rise in pressure and the host's rough bulk modulus, and so does the estimated change at a relaxed volume, which isn't included in any value. Neighbours are at most 15% farther than the nearest atom, or 28% once each distance is divided by the sum of the two covalent radii. atoms_near gives the x, y and z from the guest, in Å, of the atoms within 3.4 Å. Charges are Bader's.", "means_over_the_cells": {"solution_energy_eV": {"r²SCAN": -0.29, "PBEsol": -0.15, "RPBE": -0.12}, "activation_energy_of_permeation_eV": {"r²SCAN": 2.05, "PBEsol": 1.87, "RPBE": 1.93}, "activation_energy_of_diffusion_eV": {"r²SCAN": 2.34, "PBEsol": 2.02, "RPBE": 2.04}, "zero-point_terms_eV": {"r²SCAN": {"activation_energy_of_diffusion": -0.02}}, "log10_of_D_in_m²_per_s": {"25 °C": {"r²SCAN": -46.1, "PBEsol": -40.7, "RPBE": -41.0, "spread": 5.4}, "100 °C": {"r²SCAN": -38.1, "PBEsol": -33.8, "RPBE": -34.1, "spread": 4.3}, "400 °C": {"r²SCAN": -24.1, "PBEsol": -21.7, "RPBE": -21.8, "spread": 2.4}}}, "methods_agree_on_the_sign_of": {"solution_energy": true, "activation_energy_of_permeation": true}, "methods'_spread_as_a_%_of_the_activation_energy_of_diffusion": 14, "by_cell": {"cell 1": {"search": "On the potential, 220 starts, 100 shakes of the lower sites and 435 rough paths gave sites at 149 places over 1 Å apart, and 39 saddles. No saddles were found to join 6 of the paths that were refined, which count by their highest points. In its further search for the lowest site, 1384 starts had the guest in a host atom's place, and that atom in a hole beside it.", "solution_energy_eV": {"r²SCAN": 0.01, "PBEsol": 0.03, "RPBE": 0.13}, "activation_energy_of_permeation_eV": {"r²SCAN": 2.35, "PBEsol": 2.25, "RPBE": 2.21}, "activation_energy_of_diffusion_eV": {"r²SCAN": 2.34, "PBEsol": 2.22, "RPBE": 2.08}, "r²SCAN": {"lowest_site": {"neighbours_Å": "N 1.48, Si 2.05, Si 2.14, Ti 2.26, Ti 2.33, Ti 2.52, Ti 2.88", "charge_e": -0.26, "cell's_moment_μB": {"with_the_guest": 0.0, "glass_alone": 2.04}, "wavenumbers_per_cm": "420, 519, 813", "partial_volume_Å³": 2.2, "estimated_change_at_a_relaxed_volume_eV": 0.0, "host's_largest_move_Å": "Ti 0.25", "without_the_guest": "the glass relaxes back", "atoms_near": "N 1.27 -0.57 0.51; Si -0.46 -0.95 -1.76; Si -0.36 1.96 -0.77; Ti 0.23 -0.30 2.23; Ti -2.32 0.15 -0.20; Ti 2.03 1.49 0.02; N 0.79 1.95 1.75; Ti 2.27 -1.22 -1.29; Ti 0.92 -2.79 0.74; N 2.06 0.73 -2.10; N -0.47 -2.13 2.37; Si 0.82 1.82 -2.74"}, "highest_saddle": {"neighbours_Å": "Si 1.89, Si 2.00, Ti 2.08, Si 2.12", "charge_e": -1.8, "cell's_moment_μB": {"with_the_guest": 1.79, "glass_alone": 2.04}, "wavenumbers_per_cm": "289, 507, 806", "partial_volume_Å³": 7.0, "estimated_change_at_a_relaxed_volume_eV": -0.03, "host's_largest_move_Å": "Si 0.50", "without_the_guest": "the glass relaxes back", "atoms_near": "Si 0.44 -1.66 -0.78; Si 1.33 0.61 -1.36; Ti -0.78 1.93 0.04; Si -1.95 -0.13 -0.81; N -1.23 0.91 2.08; Ti -1.66 -2.05 0.87; N 1.31 -0.47 2.56; Si -0.37 -0.26 3.04; Ti 2.78 -1.08 0.99; Ti -0.17 -0.57 -3.20; N 3.16 0.97 0.77"}, "total_energies_over_the_lowest_site's_on_the_searches'_settings_eV": {"an_even_sample_of_the_places": [["3 Si, 6 Ti", 0.54], ["2 N, 1 Si, 5 Ti", 1.36], ["2 N, 1 Si, 4 Ti", 1.38], ["1 N, 4 Ti", 1.65], ["1 N, 4 Ti", 1.96], ["1 N, 2 Si, 3 Ti", 2.56], ["3 N, 1 Si, 3 Ti", 2.49], ["1 N, 2 Si, 3 Ti", 2.95], ["1 N, 1 Si, 2 Ti", 3.18], ["1 N, 2 Si", 3.72]], "one_period_of_the_chain": [{"from": "1 N, 2 Si, 3 Ti", "site_eV": 1.6, "jump_Å": 2.8, "through": "2 Si, 1 Ti", "converged_saddle_eV": 2.45}, {"from": "3 Si, 4 Ti", "site_eV": 1.0, "jump_Å": 2.3, "through": "3 Si, 3 Ti", "top_eV": 2.15}, {"from": "3 Si, 4 Ti", "site_eV": 1.71, "jump_Å": 2.4, "through": "2 Si, 2 Ti", "converged_saddle_eV": 2.38}, {"from": "3 Si, 3 Ti", "site_eV": 0.97, "jump_Å": 1.9, "through": "1 N, 2 Si, 2 Ti", "converged_saddle_eV": 2.42}, {"from": "1 N, 1 Si, 3 Ti", "site_eV": 1.32, "jump_Å": 1.6, "through": "1 N, 1 Si, 3 Ti", "top_eV": 1.89}, {"from": "2 N, 1 Si, 3 Ti", "site_eV": 1.02, "jump_Å": 1.0, "through": "2 N, 1 Si, 3 Ti", "top_eV": 1.36}, {"from": "3 N, 2 Ti", "site_eV": 1.06, "jump_Å": 1.1, "through": "3 N, 2 Si, 2 Ti", "top_eV": 2.29}, {"from": "3 N, 1 Si, 3 Ti", "site_eV": 2.16, "jump_Å": 0.8, "through": "2 N, 1 Si, 4 Ti", "top_eV": 2.31}, {"from": "2 N, 1 Si, 3 Ti", "site_eV": 1.7, "jump_Å": 1.2, "through": "1 N, 1 Si, 3 Ti", "top_eV": 1.82}, {"from": "2 N, 1 Si, 3 Ti", "site_eV": 0.72, "jump_Å": 1.0, "through": "1 N, 1 Si, 3 Ti", "top_eV": 0.83}, {"from": "1 N, 2 Si, 4 Ti", "site_eV": 0.1, "jump_Å": 1.4, "saddle": "none on the potential"}, {"from": "2 N, 3 Ti", "site_eV": 1.78, "jump_Å": 0.7, "through": "1 N, 1 Si, 3 Ti", "top_eV": 1.87}]}}}, "cell 2": {"search": "On the potential, 220 starts, 100 shakes of the lower sites and 532 rough paths gave sites at 145 places over 1 Å apart, and 79 saddles. No saddles were found to join 13 of the paths that were refined, which count by their highest points. In its further search for the lowest site, 1380 starts had the guest in a host atom's place, and that atom in a hole beside it.", "solution_energy_eV": {"r²SCAN": -0.21, "PBEsol": -0.3, "RPBE": -0.09}, "activation_energy_of_permeation_eV": {"r²SCAN": 2.3, "PBEsol": 2.13, "RPBE": 2.14}, "activation_energy_of_diffusion_eV": {"r²SCAN": 2.51, "PBEsol": 2.43, "RPBE": 2.23}, "r²SCAN": {"lowest_site": {"neighbours_Å": "N 1.46, Ti 2.08, Ti 2.37, Ti 2.47", "charge_e": -0.07, "cell's_moment_μB": {"with_the_guest": 2.88, "glass_alone": 1.87}, "wavenumbers_per_cm": "416, 500, 903", "partial_volume_Å³": 5.9, "estimated_change_at_a_relaxed_volume_eV": -0.02, "host's_largest_move_Å": "N 1.52", "without_the_guest": "the glass relaxes to another state, at +0.17 eV on the searches' settings", "atoms_near": "N -0.49 0.41 -1.31; Ti 1.32 0.43 1.55; Si -1.37 0.65 1.67; Si 0.53 -2.00 0.96; Ti 1.48 1.15 -1.45; Ti -0.96 2.26 -0.25; Si -1.58 -0.66 -2.09; N -2.20 -1.60 -0.84; N 2.01 -1.57 1.81; N 1.09 -3.01 -0.30; Si -3.18 0.92 0.20; N 1.89 -0.45 -2.70"}, "highest_saddle": {"neighbours_Å": "N 1.90, Si 1.96, Ti 2.03, Si 2.09, Ti 2.16, Ti 2.24", "charge_e": -1.23, "cell's_moment_μB": {"with_the_guest": 1.41, "glass_alone": 1.87}, "wavenumbers_per_cm": "27i, 546, 820", "partial_volume_Å³": 7.9, "estimated_change_at_a_relaxed_volume_eV": -0.03, "host's_largest_move_Å": "Ti 0.56", "without_the_guest": "the glass relaxes back", "atoms_near": "N -1.18 0.74 1.30; Si -0.11 -1.90 -0.45; Ti -0.85 1.76 -0.55; Si 0.89 0.49 -1.82; Ti -0.07 -0.80 2.01; Ti 2.14 0.45 0.44; N -0.39 -2.54 1.19; N 1.85 -0.51 2.17; N -2.35 1.14 -1.67; Si -2.19 -1.88 -1.48; Ti 2.19 -1.79 -1.71; N 0.04 3.29 0.36"}, "total_energies_over_the_lowest_site's_on_the_searches'_settings_eV": {"an_even_sample_of_the_places": [["2 N, 1 Si, 4 Ti", 0.99], ["1 N, 1 Si, 3 Ti", 1.29], ["3 N, 1 Ti", 1.43], ["2 N, 4 Ti", 1.58], ["1 N, 4 Ti", 1.74], ["3 Si, 3 Ti", 2.2], ["2 Si, 4 Ti", 2.17], ["2 N, 2 Si, 3 Ti", 2.57], ["2 N, 1 Si, 4 Ti", 2.64], ["1 N, 1 Si, 2 Ti", 3.36]], "one_period_of_the_chain": [{"from": "2 Si, 4 Ti", "site_eV": 0.73, "jump_Å": 1.3, "through": "1 N, 2 Si, 3 Ti", "converged_saddle_eV": 2.56}, {"from": "1 N, 1 Si, 3 Ti", "site_eV": 2.34, "jump_Å": 1.7, "through": "1 N, 3 Ti", "top_eV": 2.52}, {"from": "1 N, 5 Ti", "site_eV": 2.12, "jump_Å": 0.4, "through": "1 N, 5 Ti", "top_eV": 2.27}, {"from": "1 N, 6 Ti", "site_eV": 1.95, "jump_Å": 1.4, "through": "1 N, 5 Ti", "rough_path's_top_eV": 2.29}, {"from": "2 N, 4 Ti", "site_eV": 1.96, "jump_Å": 0.9, "through": "1 N, 5 Ti", "top_eV": 2.25}, {"from": "1 N, 5 Ti", "site_eV": 1.55, "jump_Å": 1.2, "through": "1 N, 3 Ti", "rough_path's_top_eV": 2.25}, {"from": "1 N, 3 Ti", "site_eV": 2.21, "jump_Å": 1.5, "through": "1 N, 4 Ti", "top_eV": 2.32}, {"from": "2 N, 4 Ti", "site_eV": 1.87, "jump_Å": 0.7, "through": "2 N, 4 Ti", "top_eV": 2.16}, {"from": "3 N, 4 Ti", "site_eV": 1.3, "jump_Å": 0.3, "through": "2 N, 4 Ti", "top_eV": 1.77}, {"from": "2 N, 4 Ti", "site_eV": 1.46, "jump_Å": 0.7, "through": "2 N, 2 Ti", "top_eV": 1.69}, {"from": "2 N, 1 Si, 2 Ti", "site_eV": 1.48, "jump_Å": 0.4, "saddle": "none on the potential"}, {"from": "2 N, 1 Si, 3 Ti", "site_eV": 0.33, "jump_Å": 1.8, "through": "1 N, 1 Si, 1 Ti", "top_eV": 1.79}, {"from": "1 N, 2 Si, 3 Ti", "site_eV": 0.66, "jump_Å": 0.7, "through": "1 N, 2 Si, 5 Ti", "top_eV": 1.14}, {"from": "2 Si, 5 Ti", "site_eV": 0.94, "jump_Å": 2.1, "through": "1 Si, 4 Ti", "top_eV": 2.39}, {"from": "2 Si, 4 Ti", "site_eV": 1.32, "jump_Å": 0.0, "through": "2 Si, 4 Ti", "top_eV": 1.29}, {"from": "2 Si, 4 Ti", "site_eV": 1.13, "jump_Å": 0.3, "through": "2 Si, 4 Ti", "top_eV": 1.53}, {"from": "2 Si, 3 Ti", "site_eV": 1.25, "jump_Å": 0.9, "through": "1 N, 2 Si, 5 Ti", "top_eV": 1.38}, {"from": "1 N, 1 Si, 5 Ti", "site_eV": 1.1, "jump_Å": 2.8, "through": "2 Si, 3 Ti", "rough_path's_top_eV": 2.16}, {"from": "3 Si, 3 Ti", "site_eV": 0.75, "jump_Å": 0.9, "through": "1 N, 2 Si, 3 Ti", "top_eV": 1.84}, {"from": "1 N, 2 Si, 3 Ti", "site_eV": 1.7, "jump_Å": 2.0, "through": "1 N, 1 Si, 3 Ti", "top_eV": 2.22}, {"from": "2 N, 1 Si, 4 Ti", "site_eV": 0.99, "jump_Å": 0.1, "through": "2 N, 1 Si, 4 Ti", "top_eV": 1.07}, {"from": "2 N, 1 Si, 4 Ti", "site_eV": 1.02, "jump_Å": 2.4, "through": "1 N, 1 Si, 3 Ti", "rough_path's_top_eV": 1.75}, {"from": "3 Si, 3 Ti", "site_eV": 1.14, "jump_Å": 0.8, "through": "1 N, 2 Si, 3 Ti", "top_eV": 1.41}, {"from": "1 N, 2 Si, 3 Ti", "site_eV": 0.83, "jump_Å": 2.0, "through": "1 Si, 4 Ti", "rough_path's_top_eV": 2.41}, {"from": "1 N, 1 Si, 3 Ti", "site_eV": 1.29, "jump_Å": 1.2, "through": "1 N, 1 Si, 3 Ti", "top_eV": 1.92}, {"from": "2 N, 2 Ti", "site_eV": 1.43, "jump_Å": 1.0, "through": "2 N, 3 Ti", "top_eV": 1.53}, {"from": "2 N, 5 Ti", "site_eV": 1.33, "jump_Å": 1.2, "through": "1 N, 5 Ti", "top_eV": 1.86}, {"from": "2 N, 5 Ti", "site_eV": 1.25, "jump_Å": 1.3, "through": "1 N, 3 Ti", "top_eV": 2.05}, {"from": "2 N, 1 Si, 4 Ti", "site_eV": 1.53, "jump_Å": 0.6, "through": "1 N, 3 Ti", "top_eV": 1.83}, {"from": "1 N, 3 Ti", "site_eV": 1.72, "jump_Å": 2.3, "through": "2 N, 1 Si, 4 Ti", "top_eV": 2.65}, {"from": "1 N, 4 Ti", "site_eV": 1.64, "jump_Å": 2.5, "through": "2 Si, 2 Ti", "rough_path's_top_eV": 2.57}, {"from": "3 Si, 3 Ti", "site_eV": 1.37, "jump_Å": 0.7, "through": "1 N, 3 Si, 3 Ti", "top_eV": 1.94}, {"from": "1 N, 3 Si, 3 Ti", "site_eV": 1.63, "jump_Å": 1.5, "through": "1 N, 3 Si, 4 Ti", "rough_path's_top_eV": 2.21}, {"from": "1 N, 3 Si, 3 Ti", "site_eV": 1.78, "jump_Å": 1.1, "through": "1 N, 2 Si, 3 Ti", "top_eV": 2.23}, {"from": "1 N, 3 Si, 3 Ti", "site_eV": 2.31, "jump_Å": 0.2, "through": "1 N, 3 Si, 3 Ti", "top_eV": 2.12}, {"from": "1 N, 2 Si, 3 Ti", "site_eV": 1.42, "jump_Å": 0.3, "through": "1 N, 2 Si, 3 Ti", "top_eV": 1.93}, {"from": "1 N, 1 Si, 3 Ti", "site_eV": 1.47, "jump_Å": 0.1, "through": "1 N, 2 Si, 3 Ti", "top_eV": 1.96}, {"from": "1 N, 2 Si, 3 Ti", "site_eV": 2.0, "jump_Å": 0.8, "through": "1 N, 3 Si, 3 Ti", "top_eV": 2.6}, {"from": "3 Si, 3 Ti", "site_eV": 2.23, "jump_Å": 0.0, "through": "3 Si, 3 Ti", "top_eV": 2.2}, {"from": "3 Si, 3 Ti", "site_eV": 2.18, "jump_Å": 0.5, "through": "3 Si, 3 Ti", "top_eV": 2.36}, {"from": "3 Si, 3 Ti", "site_eV": 1.84, "jump_Å": 1.7, "through": "2 Si, 2 Ti", "top_eV": 2.05}, {"from": "3 Si, 4 Ti", "site_eV": 1.58, "jump_Å": 1.9, "through": "3 Si, 3 Ti", "top_eV": 2.1}]}}}, "cell 3": {"search": "On the potential, 220 starts, 100 shakes of the lower sites and 581 rough paths gave sites at 147 places over 1 Å apart, and 28 saddles. No saddles were found to join 14 of the paths that were refined, which count by their highest points. In its further search for the lowest site, 1349 starts had the guest in a host atom's place, and that atom in a hole beside it.", "solution_energy_eV": {"r²SCAN": -0.68, "PBEsol": -0.19, "RPBE": -0.39}, "activation_energy_of_permeation_eV": {"r²SCAN": 1.5, "PBEsol": 1.23, "RPBE": 1.42}, "activation_energy_of_diffusion_eV": {"r²SCAN": 2.18, "PBEsol": 1.41, "RPBE": 1.81}, "r²SCAN": {"lowest_site": {"neighbours_Å": "Si 1.96, Si 1.99, Si 2.01, Si 2.28, Ti 2.45, Ti 2.73, Ti 2.78", "charge_e": -2.04, "cell's_moment_μB": {"with_the_guest": 0.0, "glass_alone": 0.0}, "wavenumbers_per_cm": "354, 647, 757", "partial_volume_Å³": 2.0, "estimated_change_at_a_relaxed_volume_eV": 0.0, "host's_largest_move_Å": "Ti 1.01", "without_the_guest": "the glass relaxes to another state, at +0.18 eV on the searches' settings", "atoms_near": "Si 1.06 -1.62 -0.32; Si 0.24 1.67 -1.06; Si -1.72 -0.10 1.02; Si 1.40 1.46 1.05; Ti 0.60 -0.71 2.27; Ti -1.67 -1.94 -0.95; Ti -2.01 0.77 -1.76; N 2.15 -1.64 1.01; N 0.49 1.35 2.58; N -0.05 -2.98 -0.29; N -1.12 2.76 -0.66; N -1.27 -1.00 -2.67; N 1.96 -1.80 -1.76"}, "highest_saddle": {"neighbours_Å": "N 1.44, Ti 2.14, Ti 2.23, Ti 2.30", "charge_e": 0.07, "cell's_moment_μB": {"with_the_guest": 0.0, "glass_alone": 0.0}, "wavenumbers_per_cm": "125, 614, 872", "partial_volume_Å³": 4.1, "estimated_change_at_a_relaxed_volume_eV": 0.0, "host's_largest_move_Å": "Si 0.58", "without_the_guest": "the glass relaxes to another state, at -0.01 eV on the searches' settings", "atoms_near": "N 1.05 0.97 0.11; Ti 0.91 0.50 -1.87; Ti 0.13 1.09 1.94; Ti -2.14 -0.43 0.75; Si -1.66 1.84 -0.48; N -1.21 -0.22 2.45; Ti -0.45 -2.11 -1.79; N -2.12 -1.56 -1.09; N -0.32 -0.49 -3.14; Ti -2.16 -0.02 -2.42"}, "total_energies_over_the_lowest_site's_on_the_searches'_settings_eV": {"an_even_sample_of_the_places": [["3 Si, 4 Ti", 1.19], ["1 N, 2 Si, 3 Ti", 1.36], ["1 Si, 4 Ti", 1.66], ["2 N, 3 Ti", 1.81], ["1 N, 2 Si, 3 Ti", 2.31], ["1 N, 4 Ti", 2.71], ["2 N, 1 Si, 4 Ti", 2.86], ["2 N, 1 Si, 1 Ti", 2.51], ["2 N, 2 Si, 3 Ti", 3.15], ["3 N, 1 Si, 2 Ti", 4.18]], "one_period_of_the_chain": [{"from": "1 N, 1 Si, 4 Ti", "site_eV": 1.6, "jump_Å": 3.1, "through": "1 N, 4 Ti", "converged_saddle_eV": 2.22}, {"from": "1 N, 1 Si, 3 Ti", "site_eV": 0.89, "jump_Å": 0.4, "through": "1 N, 1 Si, 4 Ti", "top_eV": 1.87}, {"from": "1 Si, 4 Ti", "site_eV": 1.06, "jump_Å": 2.3, "through": "2 Si, 2 Ti", "top_eV": 2.01}, {"from": "2 Si, 3 Ti", "site_eV": 1.42, "jump_Å": 0.0, "saddle": "none on the potential"}, {"from": "2 Si, 3 Ti", "site_eV": 1.44, "jump_Å": 1.2, "through": "2 Si, 3 Ti", "rough_path's_top_eV": 1.7}, {"from": "3 Si, 4 Ti", "site_eV": 1.44, "jump_Å": 1.2, "through": "3 Si, 4 Ti", "top_eV": 1.47}, {"from": "3 Si, 4 Ti", "site_eV": 1.19, "jump_Å": 1.5, "through": "3 Si, 1 Ti", "top_eV": 2.12}, {"from": "4 Si, 2 Ti", "site_eV": 1.37, "jump_Å": 0.7, "through": "4 Si, 3 Ti", "top_eV": 1.76}, {"from": "3 Si, 3 Ti", "site_eV": 1.89, "jump_Å": 1.9, "through": "1 N, 2 Si, 4 Ti", "rough_path's_top_eV": 2.39}, {"from": "1 N, 2 Si, 4 Ti", "site_eV": 1.97, "jump_Å": 1.5, "through": "1 N, 2 Si, 4 Ti", "top_eV": 2.0}]}}}}, "doubts": ["Some of these results are doubtful; see the notes after them."], "notes_on_the_results": {"doubts": ["In cell 2, at the lowest site one of the host's N atoms has moved 1.5 Å, to another place. The search can miss lower sites of that sort, and the way to this one wasn't calculated."]}, "run_times": ["r²SCAN relaxation of the glass alone, in VASP, 3 runs (116 atoms): 669 to 1,014 s each on 16 vCPUs (AMD EPYC, Intel Xeon).", "a map of the guest's sites and hops on the learned potential PET-MAD-S 1.6, 3 runs (117 atoms): 4,448 to 5,576 s each on 32 vCPUs (Intel Xeon).", "r²SCAN single points, relaxations and vibrations at the guest's sites, in VASP, 6 runs (117 atoms): 638 to 4,804 s each on 32 vCPUs (AMD EPYC, Intel Xeon).", "final r²SCAN single point without spin, in VASP, 9 runs (116 to 117 atoms): 695 to 2,000 s each on 32 vCPUs (AMD EPYC, Intel Xeon).", "final r²SCAN single point with spin, in VASP, 7 runs (116 to 117 atoms): 1,969 to 4,265 s each on 32 vCPUs (AMD EPYC, Intel Xeon).", "r²SCAN single points with and without spin, in VASP, 6 runs (117 atoms): 654 to 1,049 s each on 16 vCPUs (AMD EPYC, Intel Xeon).", "final PBEsol single point without spin, in VASP, 9 runs (116 to 117 atoms): 246 to 522 s each on 32 vCPUs (AMD EPYC, Intel Xeon).", "final RPBE single point without spin, in VASP, 9 runs (116 to 117 atoms): 370 to 574 s each on 32 vCPUs (AMD EPYC, Intel Xeon).", "r²SCAN relaxation of the glass with its guest taken out, in VASP, 14 runs (116 atoms): 590 to 2,366 s each on 16 vCPUs (AMD EPYC, Intel Xeon).", "r²SCAN single points, saddles and vibrations along the guest's chains of hops, in VASP, 3 runs (117 atoms): 6,774 to 15,991 s each on 32 vCPUs (AMD EPYC, Intel Xeon).", "the guest in the host's atoms' places, on the learned potential PET-MAD-S 1.6, 3 runs (117 atoms): 1,873 to 2,759 s each on 32 vCPUs (AMD EPYC, Intel Xeon).", "r²SCAN single points of the guest's gas or crystal, in VASP (12 atoms): 258 s on 16 vCPUs (AMD EPYC).", "PBEsol single points of the guest's gas or crystal, in VASP (12 atoms): 180 s on 16 vCPUs (AMD EPYC).", "RPBE single points of the guest's gas or crystal, in VASP (12 atoms): 163 s on 16 vCPUs (AMD EPYC)."]}